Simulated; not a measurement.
{"formula": "AgRhF6", "space_group": "P-1", "property": "effective masses", "method": {"name": "r²SCAN without spin–orbit coupling or phonons, as the bare bands' conductivity masses, averaged over each edge's carriers at 300 K", "program": "The DFT code and BoltzTraP2 26.3.1", "known_error": "We have no test on magnets, whose masses depend strongly on the functional."}, "notes": ["A carrier's mass is the harmonic mean over directions.", "The distance to the next band is the least at one k-point, among the states within 0.1 eV of the edge.", "A density-of-states mass is that of one band with both spins which would hold as many carriers.", "The moments are held in their order, which a real crystal may have lost at 300 K. Another order, even of nearly the same energy, can halve or double a heavy mass.", "Coordinates of k are in the reciprocal axes of the conventional cell.", "The remaining notes are on the crystal's structure and ground state.", "r²SCAN can choose the wrong magnetic order, or give one to a crystal that really has none."], "caution": "Some of these results are doubtful; see the notes after them.", "structure": {"cell": {"a": 4.986, "b": 5.034, "c": 5.551, "alpha": 113.66, "beta": 91.44, "gamma": 118.79}, "sites": [["Ag", "1a", 0, 0, 0], ["Rh", "1f", 0.5, 0, 0.5], ["F", "2i", 0.1222, 0.5741, 0.2775], ["F", "2i", 0.2677, 0.1524, 0.7212], ["F", "2i", 0.4355, 0.1728, 0.2641]], "relaxed_in": "r²SCAN", "starting_structure": "a calculated one from the Alexandria database"}, "values": {"electron_mass_mₑ": 2.3, "electron_masses_by_direction_mₑ": {"at 19° from [101]": 1.3, "at 25° from a": 2.5, "at 11° from the normal to the ac plane": 7.8}, "electron_density_of_states_mass_mₑ": 3.5, "effective_density_of_conduction_states_at_300_K_per_cm3": 1.7e+20, "conduction_bottom_at": "near k = (0.11, 0.12, −0.55)", "distance_to_the_next_conduction_band_of_its_spin_eV": 0.04, "distance_to_the_conduction_bottom_of_the_other_spin_eV": 2.15, "hole_mass_mₑ": 2.5, "hole_masses_by_direction_mₑ": {"at 17° from [101]": 1.3, "at 21° from the normal to the ac plane": 3.9, "at 17° from [10−1]": 5.7}, "hole_density_of_states_mass_mₑ": 3.5, "effective_density_of_valence_states_at_300_K_per_cm3": 1.6e+20, "valence_top_at": "near k = (0.36, 0.06, 0.27)", "distance_to_the_next_valence_band_of_its_spin_eV": 0.19, "distance_to_the_valence_top_of_the_other_spin_eV": 0.33}, "ground_state": {"method": "r²SCAN", "program": "dft", "energy_above_hull_meV_per_atom": 0, "magnetic_order": "ferromagnetic"}, "notes_on_the_results": {"notes": ["HSE06 puts the conduction bottom near k = (0.2, 0.25, 0.25), so the electrons' masses may differ from these.", "The gap of these bands, 0.11 eV, is well under HSE06's, 1.54, so their edges may be other states than the real ones, or have other shapes.", "The remaining notes are on the crystal's structure and ground state.", "The crystal's relaxation began in space group C2/m with 8 atoms in the primitive cell, and didn't keep that symmetry.", "Without a U, the gap in r²SCAN of a compound with moments on an open d shell can be several times too narrow.", "The ground state leaves out spin–orbit coupling, which is strong on Rh, and can change or remove the moments, and with them the order and any gap."]}, "run_times": {"this_property": ["r²SCAN single point with band energies, 6 runs (8 atoms, 432 k-points, spin-polarised): from 14 s (bands at 2 k-points) to 24 s (bands at 320 k-points) on 16 vCPUs (AMD EPYC), summing to 2.0 min.", "BoltzTraP2, band interpolation and Boltzmann transport (8 atoms, 6 bands, 789 irreducible k-points): 26 s on 4 vCPUs (Intel Xeon).", "Together these used 33 vCPU-minutes."]}}